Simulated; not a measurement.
{"formula": "Ba2CuWO6", "space_group": "I4/mmm", "property": "refractive index and optical absorption", "method": {"name": "r²SCAN by independent particles, moved to HSE06's gap, without excitons, local fields, phonons or spin–orbit coupling", "program": "dft", "known_error": "We have no test on magnets, and in our tests on 54 other crystals with direct gaps over 1.2 eV, it missed the refractive index measured below the gap by 3% on average."}, "notes": ["The onsets share the error of HSE06's gap. In our tests on nine magnetic oxides of copper, HSE06's gap was always wider than the measured one, by 1.4 eV on average.", "The remaining notes are on the crystal's structure and ground state.", "A measured crystal that otherwise matches it is reported with a distortion to a lower symmetry, which the calculated one lacks.", "r²SCAN can choose the wrong magnetic order, or give one to a crystal that really has none."], "caution": "Some of these results are doubtful; see the notes after them.", "structure": {"cell": {"a": 5.539, "c": 8.792}, "sites": [["Ba", "4d", 0, 0.5, 0.25], ["Cu", "2a", 0, 0, 0], ["W", "2b", 0, 0, 0.5], ["O", "4e", 0, 0, 0.2824], ["O", "8h", 0.2535, 0.2535, 0]], "relaxed_in": "r²SCAN", "starting_structure": "a measured one from the Crystallography Open Database"}, "values": {"refractive_index_at_long_wavelengths": 2.14, "electronic_permittivity": 4.57, "refractive_index_at_589_nm": 2.2, "refractive_index_at_589_nm_by_polarisation": {"across c": 2.27, "along c": 2.06}, "birefringence_at_long_wavelengths": 0.171, "birefringence_at_589_nm": 0.215, "abbe_number": 23, "onset_of_direct_absorption_at_1_per_μm_eV": 3.82, "onset_above_band_gap_eV": 0.11, "onset_of_direct_absorption_at_10_per_μm_eV": 4.18, "direct_absorption_at_589_nm_per_μm": 0, "efficiency_of_an_ideal_solar_cell_0.5_μm_thick_by_direct_absorption_percent": 0.2}, "ground_state": {"method": "r²SCAN", "program": "dft", "energy_above_hull_meV_per_atom": 12, "magnetic_order": "antiferromagnetic"}, "notes_on_the_results": {"notes": ["Every transition is moved up by 2.38 eV, which makes the least direct gap 3.81 eV, as in HSE06. The band gap in HSE06 is 3.71 eV, and without phonons nothing is absorbed between the two.", "The transition across r²SCAN's least direct gap is weak: its Kane energy 2|p|²/m is 0.01 eV, as a mean over polarisations (0.01 across c and 0.00 along c). No transition at that point up to 3.0 eV higher has a mean Kane energy of 1 eV.", "The polarisations' onsets lie close together: their spread, from where one reaches 1 per μm to where all do, is 0.03 eV.", "Up to 11 eV, the mean ε₂, smoothed, has peaks of 6.3 at 4.4 eV and 9.2 at 7.4 eV.", "The shift exceeds the gap that it corrects, so the strength of the absorption near the edge is uncertain. Where that absorption is strong, the index is uncertain too, even at long wavelengths. In a magnet one shift for all transitions is crude, and those within an ion's own shell, which colour many such crystals, are missing. If p, d or f levels of W form a band edge, spin–orbit coupling mixes them, which can brighten a weak or forbidden transition, though not one that parity forbids.", "The order of its spins splits polarisations that the given structure makes alike, so the spread of the onsets is unsure, and the birefringence may owe something to that order.", "The remaining notes are on the crystal's structure and ground state.", "The crystal's relaxation began in space group I4/m with 10 atoms in the primitive cell, and ended within 0.03 Å of the higher symmetry of space group I4/mmm.", "Without a U, the gap in r²SCAN of a compound with moments on an open d shell can be several times too narrow."]}, "run_times": {"this_property": ["HSE06 single point with band energies (20 atoms, 32 k-points, bands at 8 k-points, spin-polarised): 69 s on 16 vCPUs (AMD EPYC).", "r²SCAN single point with independent-particle optics, 2 runs (20 atoms, 168 k-points, spin-polarised): 80 s (1 k-point for the optics, 56 empty bands) and 28 min (89 empty bands) on 16 vCPUs (AMD EPYC).", "Together these used 8.1 vCPU-hours."]}}